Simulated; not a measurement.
{"formula": "CuInTe2", "space_group": "I-42d", "property": "point defect", "of": {"defect": "interstitial H"}, "method": {"name": "DD-RSH-CAM supercell at one k-point, with the atoms held where r²SCAN+rVV10 left them after a search in PBEsol, and corrected for its size", "program": "VASP 6.6.1, with our DFT code for the band gap and the permittivities, our DFT code for the step to the valence-band top, and pydefect 0.10.1 for the correction", "known_error": "Hydrogen's levels were 0.13 eV from measured ones on average in eight semiconductors. Any check of this hybrid's levels against measurement, here or in the notes, used r²SCAN's step from the supercell's highest filled level to the valence-band top. None was repeated with the hybrid's own step, which is used here. That step is calculated in our DFT code, and is taken to be the same in VASP."}, "notes": ["Those differ slightly, which adds to the error of any difference between the runs, and can by itself fail a check.", "Charges from +1 to −1 were calculated, in a supercell of 48 atoms whose images lie 11.6 Å apart. There, at one mean-value k-point, away from Γ, VASP relaxed eleven defect structures with PBEsol, and then, with r²SCAN+rVV10, the best at each charge that the defect held. A relaxation stops, often at its first step in the second functional, once it is predicted to gain under 4 meV more in the first or 8 meV in the second, and that gain is counted. One that runs out of steps may have up to 50 meV left. The size correction (after Kumagai and Oba) uses a static permittivity of 12.0 to 12.4 by axis, from our DFT code's perturbation theory with r²SCAN. That functional gives this crystal a direct gap of only 0.48 eV, so the permittivity is a rough one, from a coarse k-mesh that avoids the points of high symmetry.", "Only its likeliest places were calculated, so a lower one may have been missed. Only the nearest neighbours are listed, so longer bonds may be left out.", "The remaining notes are on the crystal's structure and ground state.", "The ground state's two gaps alone don't show whether spin–orbit coupling has inverted the bands.", "r²SCAN+rVV10 puts Cu's and Ag's filled d levels too high, so such a compound's gap is typically 0.6 to 1.1 eV too narrow, and can close.", "With spin–orbit coupling a gap in r²SCAN+rVV10 is usually too narrow, unless the bands are inverted, so it needn't be nearer the real one than the gap without."], "values": {"host_band_gap_eV": 1.34, "stable_charges": [1, -1], "transition_levels": [{"charges": "+1/-1", "above_valence_band_eV": 0.67, "below_conduction_band_eV": 0.68}]}, "structure": {"cell": {"a": 6.197, "c": 12.416}, "sites": [["Cu", "4a", 0, 0, 0], ["In", "4b", 0, 0, 0.5], ["Te", "8d", 0.2157, 0.25, 0.125]], "relaxed_in": "r²SCAN+rVV10", "starting_structure": "a measured one from the Crystallography Open Database"}, "ground_state": {"method": "r²SCAN+rVV10", "program": "our DFT code", "energy_above_hull_meV_per_atom": 0, "magnetic_order": "none"}, "notes_on_the_results": {"notes": ["VASP then ran DD-RSH-CAM on four of the defect's structures and on the perfect cell, with the atoms held. Those are the states that were stable in r²SCAN or might become so, and the hybrid hasn't tested any other charge. The valence-band top is the perfect cell's highest level, moved by DD-RSH-CAM's own step from its k-point to the true top, and the gap of 1.3 eV is DD-RSH-CAM's by our DFT code. These values leave out spin–orbit coupling, which narrows the ground state's gap by 0.18 eV. The step from the perfect cell's highest filled level to the valence-band top is 0.40 eV, by two DD-RSH-CAM runs in our DFT code on r²SCAN+rVV10's structures: the perfect supercell at its one k-point, and the crystal's own cell on a k-mesh. Having only one k-point shifts that level, usually downwards through the exact exchange, and counting the step from it cancels that error. DD-RSH-CAM's share of exact exchange falls from 100% at short range to 8% at long range, which is the inverse of the crystal's electronic permittivity, and is half way between at 0.4 Å. In our tests DD-RSH-CAM gives Cu₂O its measured gap, but makes those of CuCl, CuBr and CuI 0.5 to 0.8 eV too wide.", "As the Fermi level rises through the gap, the defect's charge goes from +1 to −1. (+1/−1) lies 0.67 eV above the valence-band top and 0.68 eV below the conduction-band bottom. It takes more than one electron at once (negative U), and there the charge 0 lies 0.17 eV higher.", "Counting from the valence-band top, the study from r²SCAN+rVV10's energies, in HSE06's gap of 1.0 eV, has (+1/−1) at 0.53 eV. That puts (+1/−1) 0.49 eV below HSE06's conduction-band bottom.", "At a charge of +1, it has 1 Cu at 1.55 Å and 1 Te at 1.88 Å. At a charge of −1, it has 2 In at 1.95 Å."]}, "run_times": {"this_property": ["Our DFT code, r²SCAN DFPT permittivity and Born charges with their ground state (8 atoms, 144 k-points, further k-points of its own for the field's response): 92 s on 16 vCPUs (AMD EPYC).", "Our DFT code, RPA@r²SCAN dielectric matrix at one q-point with its ground state (8 atoms, 4 k-points, 995 empty bands, 150 eV screening cutoff): 25 s on 16 vCPUs (AMD EPYC).", "Our DFT code, DD-RSH-CAM single point (8 atoms, 75 k-points): 66 s on 16 vCPUs (AMD EPYC).", "Our DFT code, DD-RSH-CAM's screened stand-in single point with band energies (8 atoms, 75 k-points, bands at 1 k-point): 84 s on 16 vCPUs (AMD EPYC).", "Our DFT code, r²SCAN single point, 2 runs (8 atoms): 7 s (36 k-points) and 10 s (144 k-points) on 4 vCPUs (AMD EPYC).", "Our DFT code, r²SCAN single point with band energies, 3 runs (8 atoms): from 9 s (75 k-points, bands at 4 k-points) to 18 s (5×5×5 k-mesh, bands at 61 k-points) on 4 vCPUs (AMD EPYC), summing to 38 s.", "Our DFT code, HSE06 single point with band energies (8 atoms, 75 k-points, bands at 1 k-point): 62 s on 16 vCPUs (AMD EPYC).", "Our DFT code, r²SCAN DFPT permittivity and Born charges with their ground state (8 atoms, 32 k-points): 6.4 min on 4 vCPUs (AMD EPYC).", "Our DFT code, r²SCAN DFPT Γ-point phonons with their ground state (8 atoms, 32 k-points): 18 min on 4 vCPUs (AMD EPYC).", "pydefect, finite-size charge corrections, 16 runs: 2 to 3 s each on 4 vCPUs (AMD EPYC), summing to 34 s.", "Our DFT code, DD-RSH-CAM single point of the perfect supercell for the step to the valence-band top (48 atoms, 1 k-point): 48 s on 16 vCPUs (Intel Xeon).", "Our DFT code, DD-RSH-CAM single point with band edges for the step to the valence-band top (8 atoms, 100 k-points): 56 s on 16 vCPUs (Intel Xeon).", "Its runs, timed or not, include those on the perfect crystal, and the semilocal search for the defect's structures."]}}